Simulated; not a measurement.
{"formula": "ScNiBC", "space_group": "P4/nmm", "property": "optical response and colour of a metal", "method": {"name": "r²SCAN", "program": "dft", "known_error": "In our tests on 21 metals, its reflectance near 633 nm missed the measured one by 4 percentage points in the median, but by 19 to 28 in copper, TiN and AuAl₂, and in an earlier test by 38 in VN."}, "notes": ["The spectrum is that of independent particles, without local fields or spin–orbit coupling. The free electrons' damping isn't calculated, but taken as 0.1 eV. The transitions between bands are smeared by 0.1 eV, and their lifetimes, which would smooth peaks and dips, are left out.", "A reflectance is a flat surface's at normal incidence, and the colour is that of its mirror reflection in daylight. They and ε are means over polarisations. The film is free-standing and has that mean ε, and the sunlight is AM1.5G. The sphere is far smaller than the wavelength, and a value for a range is a mean over photon energy.", "The lowest plasmon is taken as the first energy at which ε₁ rises through zero with an ε₂ under 2, or under 5 if that zero is sharp. The strongest peak of energy loss can lie far higher. Over 8 eV ε₁ often grazes zero, so the plasmon can be many eV wide, and another zero could have counted. Its energy hasn't been tested against measurement."], "values": {"unscreened_plasma_energy_of_free_electrons_eV": 2.88, "least_unscreened_plasma_energy_over_polarisations_eV": 2.59, "polarisation_of_plasmon_and_onset": "along c", "lowest_plasmon_eV": 12.26, "interband_onset_eV": null, "reflectance_percent": {"450 nm": 46, "550 nm": 48, "633 nm": 49, "650 nm": 49}, "permittivity_at_633_nm": {"ε1": 4.3, "ε2": 19}, "interband_ε2": {"0.5 eV": 23, "0.75 eV": 34, "1 eV": 27, "1.25 eV": 27, "1.5 eV": 23, "2 eV": 19, "3 eV": 12, "5 eV": 7.6}, "colour_CIELAB": {"L*": 75, "a*": 0, "b*": 2, "C*": 2}, "sunlight_absorbed_by_an_opaque_piece_percent": 49, "daylight_through_a_10_nm_film_percent": 25, "width_of_hyperbolic_range_eV": 0.0, "absorption_of_a_small_sphere_in_water_um2_per_um3": {"400 to 700 nm": 15, "700 to 1350 nm": 5.4}, "mean_interband_ε2_from_800_to_2500_nm": 28}, "structure": {"origin_choice": 2, "cell": {"a": 3.372, "c": 7.474}, "sites": [["Sc", "2c", 0.25, 0.25, 0.3481], ["Ni", "2a", 0.75, 0.25, 0], ["B", "2c", 0.25, 0.25, 0.8441], ["C", "2c", 0.25, 0.25, 0.6455]], "relaxed_in": "r²SCAN", "starting_structure": "a calculated one from the Alexandria database"}, "ground_state": {"method": "r²SCAN", "program": "dft", "energy_above_hull_meV_per_atom": 0, "magnetic_order": "none"}, "notes_on_the_results": {"notes": ["The free electrons' plasma energy is 2.88 eV (2.6 across c and 3.4 along c). The plasmon is given for light polarised along c, where the crystal conducts best. That polarisation's ε₁ first rises through zero at 0.47 eV, but with an ε₂ of 19 that is too damped to count as a plasmon. The lowest zero that is sharp, or has little loss, is the plasmon at 12.26 eV.", "Up to 8 eV, the mean ε₂ of the transitions between bands has a local peak of 34 at 0.8 eV. For light polarised along c, the ε₂ of the transitions between bands is already over 1 at 0.3 eV, the lowest energy that is looked at, so no onset is given. A clear window, in which it stays under 1 just above the plasmon, is looked for only where the plasmon lies under 5 eV.", "At 633 nm, depending on the polarisation, it reflects 46% across c and 55% along c, a contrast of 8 points by the unrounded values.", "The absorption of a small sphere of it in water has no strong, clear peak between 0.5 and 5 eV, but rises to 57 μm² per μm³ by 5 eV. The sphere's plasmon needs ε₁ near −3.5 and a small ε₂.", "From 2.21 eV to 4.04 eV, ε₁ is negative for one polarisation and positive for another, and that is the widest of several such stretches. But to count as hyperbolic it has to be larger in size than ε₂ in both, and no such range is 0.05 eV wide. Within that stretch it comes nearest at 2.88 eV, where ε is 4.4 + 12i across c and −6.7 + 15i along c."]}, "run_times": {"this_property": ["r²SCAN single point with independent-particle optics (8 atoms, 648 k-points, 49 empty bands): 9.9 min on 4 vCPUs (AMD EPYC)."]}}